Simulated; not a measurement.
{"formula": "CsK2PdO2", "space_group": "Pnnm", "property": "magnetic ground state among collinear orders", "method": {"name": "r²SCAN+rVV10", "program": "dft", "known_error": "On insulators without a U in our tests, it told rightly whether a magnet has a net moment or is an antiferromagnet in 124 of 135, missed measured ordered moments by 0.4 μB on average, and gave an order to 9 of 22 that really have none. Its competing phases and elements may have used any of our builds. Put on one zero, their energies agreed within 0.13 meV per atom in nine of ten, but about one magnetic run in fifty ended in another state."}, "notes": ["The moments are spins alone, and a site's is that within a sphere whose radius is about 0.4 of its atom's shortest bond.", "Without a U, the gap in r²SCAN+rVV10 of a compound with moments on an open d shell can be several times too narrow."], "caution": "Some of these results are doubtful; see the notes after them.", "structure": {"cell": {"a": 6.012, "b": 10.282, "c": 4.599}, "sites": [["Cs", "2a", 0, 0, 0], ["K", "4g", 0.4197, 0.2279, 0], ["Pd", "2c", 0, 0.5, 0], ["O", "4g", 0.2267, 0.6343, 0]], "relaxed_in": "r²SCAN+rVV10", "starting_structure": "a calculated one from the Alexandria database"}, "values": {"magnetic_order": "antiferromagnetic", "kind_of_order_is_decided_in_this_method": false, "net_moment_μB_per_formula_unit": 0.0, "site_moments_μB": {"Pd": [0.46, -0.46], "O": [0.22, -0.22]}, "list_of_orders": [{"order": "the ground state's order (spins opposed in all of the Pd–Pd pairs at 4.60 Å, all at 6.01 Å and half at 6.38 Å)", "energy_meV_per_magnetic_atom": -0.5}, {"order": "spins opposed in all of the Pd–Pd pairs at 4.60 Å, none at 6.01 Å and half at 6.38 Å", "energy_meV_per_magnetic_atom": -0.1}, {"order": "parallel spins", "energy_meV_per_magnetic_atom": 0}, {"order": "spins opposed in none of the Pd–Pd pairs at 4.60 Å, none at 6.01 Å and half at 6.38 Å", "energy_meV_per_magnetic_atom": 0.0}]}, "ground_state": {"method": "r²SCAN+rVV10", "program": "dft", "energy_above_hull_meV_per_atom": 60}, "notes_on_the_results": {"notes": ["By their coarse meshes of k-points, the list's energies can be several meV off.", "The lowest orders that were compared lie within 1 meV per magnetic atom of each other, so in this method the crystal would order only below about 10 K, if at all, unless other pairs of spins couple more strongly.", "The magnetic order is undecided, since the lowest states are too close to rank with confidence. One of them has a net moment of 1.0 μB per formula unit, and the values are for another. Spins are opposed in all of the Pd–Pd pairs at 4.60 Å and in all at 6.01 Å. The spins form alternating (101) layers, 3.7 Å apart.", "This is the lowest state found from 12 collinear starts. The list's distances and energies, per Pd, are from rougher runs with fewer k-points, on the structure relaxed from parallel spins. With the full k-points, and relaxed only where that promised a gain, this state lies 0.5 meV per Pd below parallel spins. Relaxing this order promised next to no gain, so its structure is the one to which the parallel start relaxed. The gap depends on the order: in r²SCAN+rVV10 and on the same k-points, another state, with a net moment of 1.0 μB per formula unit, has a gap that is 0.07 eV narrower. The list leaves out further states, from +0.1 up."]}}